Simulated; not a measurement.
{"property": "core-level binding energies and their shifts (XPS)", "surface": "bare Si(100), with buckled dimers (p(2×2))", "species": "CO (carbon monoxide), adsorbed whole. Its C is bonded to 1 Si of the surface.", "structure_from": "r²SCAN+rVV10 in our DFT code relaxed it, after a search with a learned potential. It's the lowest structure found in which the adsorbate stays whole, and its reactions, which may lead lower, weren't searched for. In that functional it lies at -1.06 eV from the clean slab and the free adsorbate.", "series": ["Core levels after adsorption of light diatomic gases on bare Si(100), with buckled dimers (p(2×2)), changing the molecule", "Core levels after adsorption of CO on the bare (100) faces of group IV, changing the crystal", "Core levels after adsorption of CO on Si(100), changing how the surface is ended"], "slab": "The slab was cut from the bulk crystal, with 7 atomic layers and an H-capped back. The lowest 2 layers and their H are held. Here its cell has 56 Si, 16 H, C and O in all, on 1.18 nm², which makes 0.85 of the added species per nm². The p(2×2) buckling stands in for the real face's closely related c(4×2).", "definition": "A binding energy is the energy that takes one electron out of that atom's core shell, with the other electrons relaxed and the nuclei held, as in the main line of an X-ray photoelectron spectrum (XPS). It counts from the clean face's vacuum level, with the substrate's own lines held where they are on the clean face, as spectra are aligned in practice. A measured spectrum counts from the sample's Fermi level, and so lies several eV lower, so it's the distances between the lines here, the substrate's included, that compare with one. A shift is this line less the other, so that a positive one is a higher binding energy. Its initial-state part is the change in the depth of the shell's Kohn–Sham level without a hole, and its final-state part is the rest, which is negative where the hole is better screened. Satellites, multiplets and vibrations are left out.", "method": "Plane-wave PAW DFT in VASP 6.6.1, in r²SCAN, HSE06 and PBEsol, all on that one structure, with a cutoff of 450 eV, real-space projectors, Gaussian smearing of 0.05 eV, a shifted 2×2 mesh, and the Coulomb kernel cut off across the vacuum. The PAW files are Si_GW, H, C and O. Each energy is the difference of two self-consistent total energies, with and without the hole (ΔSCF). The hole is spherical and has no spin, and the rest of the core is frozen. The runs have no spin. The electron leaves the slab. Our own classical correction turns the thin slab, with a hole in every cell, into a thick solid with one hole. It treats the hole as a charge in a layered dielectric (after Komsa and Pasquarello, Phys. Rev. Lett. 110, 095505, 2013), whose permittivity is the slab's own answer to a field in r²SCAN. With a hole the bands' fillings are held, with few or no empty bands, so VASP's warnings of too few bands and of their order are expected. The energy is minimised until a step gains under 3 meV, or for at most 16 steps (twice, if those still gain over 30), in PBEsol from the ground state's orbitals, and then in each other functional from the last one's. That aims at the state which grows out of the ground state, though where the hole pulls an empty level down, electrons can drift into it. HSE06 took one point of that mesh, plus r²SCAN's change from there to the whole mesh. Charges are Bader's, from critic2, and count the hole's own. They're only a rough guide to a shift, since a hole makes its atom's basin swell, and the border between two atoms of one element moves easily. So a species' gain of Bader electrons overstates what the hole draws from the slab, most of all where its atom is bonded to the surface. A bond here is a distance within about 0.4 Å of the sum of two covalent radii.", "scale": "The calculation gives only differences, so each functional is made to match one measured line of each element, which no shift depends on: C 1s at 290.84 eV in CH4 gas (as given by Wang and Chong, 2025); O 1s at 539.9 eV in H2O gas (as given by Ozaki et al., 2016); Si 2p3/2 at 107.1 eV in SiH4 gas (our estimate from the 107.3 eV that Ozaki et al., 2016 give for Si 2p, which we take for the doublet's centre).", "known_errors": "Our lab check was on bare and ended faces of Si, Ge, diamond and SiC, small organic molecules on Si and Ge, and bare III–V faces. r²SCAN missed 31 measured shifts between two lines of one element in one sample by 0.12 eV on average, or 25% of their mean size (HSE06 by 0.12 eV and PBEsol by 0.14 eV), and by 0.6 at most, and had the right sign in 24 of the 25 of 0.2 eV or more. It missed 6 distances between lines of unlike elements by 0.17 eV on average, or 0.06% (HSE06 by 0.16 eV and PBEsol by 0.24 eV), and by 0.3 at most. In a change of those from one species or surface to another it missed by 0.23 eV, or 25% of the changes' mean size. That met our own marks. On the molecules by which we chose the PAW files, r²SCAN's shifts differed on average from those of all-electron PySCF, whose whole core relaxes, by 0.05 eV for C (1%; 10 molecules; 0.03 eV in the final-state part alone), 0.03 eV for O (2%; 8 molecules; 0.05 eV in the final-state part alone) and 0.18 eV for Si (7%; 6 molecules; 0.11 eV in the final-state part alone). In tests on a few insulators and semiconductors, a line moved by 0.03 eV on average and 0.16 at most with the holes twice as far apart, at the same coverage (21 holes, in PBEsol); by 0.03 eV on average and 0.10 at most with a thicker slab (9 holes, in PBEsol); by 0.01 eV on average and 0.08 at most with a finer k-mesh (15 holes, in PBEsol); by 0.03 eV on average and 0.13 at most with a cutoff of 600 eV and exact projectors (9 holes, in r²SCAN). No shift of a surface species from a free molecule was checked against measurements, and such a one also has the error of the face's vacuum level. The lines are for this coverage, and include the field of the species in the other cells. In three PBEsol tests outside metals, a quarter of the coverage moved a line by 0.14 to 0.37 eV, or 14 to 27% of the species' change to the vacuum level. A line also depends on its structure: bonds 0.02 Å shorter moved one molecule's Hf 4f by 0.22 eV.", "substrate": {"about": "Its own lines are of a hole on one atom near the clean slab's middle, which is only 4 Å under its outermost atoms, moved by their initial-state shifts to the mean of that element's atoms there.", "binding_energy_eV": {"Si 2p3/2": {"r²SCAN": 104.24, "HSE06": 104.29, "PBEsol": 104.34}}, "standard_deviation_of_those_atoms'_levels_in_r²SCAN_eV": {"Si": 0.17}, "electronic_permittivity_in_the_slab's_middle_in_r²SCAN": 13.1, "change_of_the_vacuum_level_from_the_clean_face's_in_r²SCAN_eV": -0.09}, "lines": [{"line": "C 1s", "atom": "C1", "which_is": "C in CO, bonded to O, and to Si of the surface", "atoms_like_it_with_itself": 1, "bond_lengths_ang": {"O": [1.14], "surface Si": [1.85]}, "height_over_the_clean_face's_outermost_heavy_atom_ang": 1.1, "doubt": "Its energy was slow to settle, probably as electrons drifted into a level that the hole pulls down. So every functional's value may include some or all of that transfer, and a measured line may be split, or lie higher. ", "binding_energy_eV": {"r²SCAN": 291.8, "HSE06": 292.36, "PBEsol": 291.65}, "shifts": [{"from": "free CO's C bonded to O", "eV": {"r²SCAN": -4.54, "HSE06": -4.15, "PBEsol": -4.74}, "initial-state_part_in_r²SCAN_eV": 1.72, "final-state_part_in_r²SCAN_eV": -6.26}], "in_r²SCAN": {"bader_charge_without_and_with_the_hole_e": [0.67, 0.06], "species'_gain_of_bader_electrons_with_the_hole": 0.98, "correction_for_the_hole's_images_already_included_eV": 2.22}}, {"line": "O 1s", "atom": "O2", "which_is": "O in CO, bonded to C", "atoms_like_it_with_itself": 1, "bond_lengths_ang": {"C": [1.14]}, "height_over_the_clean_face's_outermost_heavy_atom_ang": 2.0, "doubt": "Its energy was slow to settle, probably as electrons drifted into a level that the hole pulls down. So every functional's value may include some or all of that transfer, and a measured line may be split, or lie higher. ", "binding_energy_eV": {"r²SCAN": 538.56, "HSE06": 538.76, "PBEsol": 538.37}, "shifts": [{"from": "free CO's O bonded to C", "eV": {"r²SCAN": -4.09, "HSE06": -3.85, "PBEsol": -4.37}, "initial-state_part_in_r²SCAN_eV": 0.99, "final-state_part_in_r²SCAN_eV": -5.08}], "in_r²SCAN": {"bader_charge_without_and_with_the_hole_e": [-1.07, -0.68], "species'_gain_of_bader_electrons_with_the_hole": 0.9, "correction_for_the_hole's_images_already_included_eV": 2.32}}, {"line": "Si 2p3/2", "atom": "Si3", "which_is": "surface Si bonded to 3 Si, and to C of the species", "atoms_like_it_with_itself": 1, "bond_lengths_ang": {"Si": [2.39, 2.39, 2.43], "species C": [1.85]}, "height_over_the_clean_face's_outermost_heavy_atom_ang": -0.5, "binding_energy_eV": {"r²SCAN": 105.09, "HSE06": 105.15, "PBEsol": 105.11}, "shifts": [{"from": "the substrate's own line", "eV": {"r²SCAN": 0.85, "HSE06": 0.85, "PBEsol": 0.77}, "initial-state_part_in_r²SCAN_eV": 0.61, "final-state_part_in_r²SCAN_eV": 0.24}], "in_r²SCAN": {"bader_charge_without_and_with_the_hole_e": [0.18, -0.38], "correction_for_the_hole's_images_already_included_eV": 2.26}}], "agreement_of_the_functionals": {"shifts_whose_sign_they_agree_on": 3, "shifts_whose_sign_they_disagree_on": 0, "their_mean_span": "0.40 eV, or 13% of the shifts' mean size"}, "clean_face's_top_atoms'_binding_energies_in_r²SCAN_eV": ["Si bonded to 3 Si, 0.0 Å deep: 103.74", "Si bonded to 4 Si, 1.5 Å deep: 104.27", "Si bonded to 3 Si, 0.7 Å deep: 104.46"], "structure": {"about": "In Å, with z along the outward normal. The atoms with lines are numbered, and the rest of the species and the slab's nearest atoms follow.", "cell_ang": [[10.872, 0.0, 0.0], [0.0, 10.872, 0.0], [0.0, 0.0, 22.0]], "atoms": ["C1 0.00 0.00 0.00", "O2 0.43 -0.43 0.96", "Si3 -0.65 0.64 -1.61", "Si -1.53 -1.36 -2.58", "Si 1.35 1.52 -2.58", "Si -2.31 2.30 -1.00", "Si -2.72 0.00 -4.08", "Si 0.00 2.72 -4.08", "Si -3.91 1.35 -2.53", "Si -1.36 3.90 -2.53"]}, "run_times": ["the ground state of a slab in VASP, in PBEsol and then r²SCAN, with its answer to a field (74 atoms): 621 s on 16 vCPUs (AMD EPYC).", "the ground state of a slab in VASP, in PBEsol and then r²SCAN and then HSE06 (74 atoms): 603 s on 16 vCPUs (AMD EPYC).", "a core hole of a slab in VASP, in PBEsol and then r²SCAN, 3 runs (74 atoms): 207 to 316 s each on 16 vCPUs (AMD EPYC).", "a core hole of a slab in VASP, in PBEsol and then r²SCAN and then HSE06, 3 runs (74 atoms): 283 to 373 s each on 16 vCPUs (AMD EPYC, Intel Xeon)."]}